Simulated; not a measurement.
{"formula": "Mn2FeGeN", "space_group": "P4/mmm", "property": "magnetic moments under pressure", "method": {"name": "r²SCAN, from cells of slightly less and more volume with the shape and atoms relaxed, at 0 K", "program": "dft", "known_error": "In our tests of r²SCAN on three strongly magnetic metals, the net moment's fall with pressure was within 12% of the measured one in two of them, but three times too small in YFe₂, and in 29 crystals whose d ln m/d ln V was 1 or more, another meta-GGA found no magnetic order in half, and typically differed by a factor of two in the rest."}, "notes": ["r²SCAN can give V, Cr or Mn moments that are too large, or that the real metal lacks, and may then make it far too soft. In one test, on ten metals in which a third or more of the atoms were of those elements and had at least 1 μB, three bulk moduli were 24 to 43% below the measured ones, and the rest within 18%.", "The remaining notes are on the crystal's structure and ground state.", "r²SCAN can give a metal moments that are too large, or that the real one lacks, and can choose the wrong order.", "r²SCAN's large moments on Mn made several metals' volumes over 5% too large in our tests."], "caution": "The crystal's structure or ground state is in some doubt; see the notes after the results.", "values": {"log_moment_slope_with_log_volume": 0.89, "hydrostatic_bulk_modulus_GPa": 114}, "structure": {"cell": {"a": 4.016, "c": 3.788}, "sites": [["Mn", "2e", 0, 0.5, 0.5], ["Fe", "1a", 0, 0, 0], ["Ge", "1c", 0.5, 0.5, 0], ["N", "1b", 0, 0, 0.5]], "relaxed_in": "r²SCAN", "starting_structure": "a calculated one, made by putting other elements into a structure from the Materials Project or the Crystallography Open Database and relaxing it with the learned potential PET-OMat"}, "ground_state": {"method": "r²SCAN", "program": "dft", "energy_above_hull_meV_per_atom": 90, "magnetic_order": "ferrimagnetic"}, "notes_on_the_results": {"notes": ["With 2% less and more volume (steps of 0.02 in ln V), and the shape and atoms relaxed, in the same magnetic order, the pressure changes by +2.43 and −2.13 GPa, which is a bulk modulus of 114 GPa. Each 1% of volume changes a by 0.39% and c by 0.23%.", "The integral of the spin density's size, which is 2.06 μB per atom, changes by −1.77% when squeezed and by +1.78% when stretched, so d ln m/d ln V is 0.89. The net moment changes by −0.024 and +0.007 μB per formula unit.", "The remaining notes are on the crystal's structure and ground state.", "The crystal's relaxation moved far from the starting structure.", "The crystal's relaxation began in space group I4/mcm with 10 atoms in the primitive cell, and ended within 0.03 Å of the higher symmetry of space group P4/mmm.", "In its magnetic order, a distortion strains the crystal by up to 0.5%, which is averaged out in the structure that is given."]}, "run_times": {"this_property": ["r²SCAN relaxation in a fixed cell, 6 runs (10 atoms, 9×9×9 k-mesh, spin-polarised, 1 step): 10 to 17 s each on 16 vCPUs (AMD EPYC), summing to 83 s."]}}